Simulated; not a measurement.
{"formula": "CaZrO3", "space_group": "Pbam", "property": "effective masses", "method": {"name": "r²SCAN without spin–orbit coupling or phonons, as the bare bands' conductivity masses, averaged over each edge's carriers at 300 K", "program": "The DFT code and BoltzTraP2 26.3.1", "known_error": "In our tests against HSE06 with spin–orbit coupling, r²SCAN's mean masses were 8% off for the electrons of 12 semiconductors and 13% off for the holes of nine, which were mostly too light."}, "notes": ["A carrier's mass is the harmonic mean over directions.", "The distance to the next band is the least at one k-point, among the states within 0.1 eV of the edge.", "The remaining notes are on the crystal's structure and ground state.", "The gap in r²SCAN is typically 20 to 30% too narrow, by our tests."], "structure": {"cell": {"a": 5.755, "b": 11.331, "c": 8.026}, "sites": [["Ca", "4g", 0.2116, 0.1371, 0], ["Ca", "4h", 0.2447, 0.112, 0.5], ["Zr", "8i", 0.2421, 0.3746, 0.2502], ["O", "4e", 0, 0, 0.3108], ["O", "4f", 0, 0.5, 0.32], ["O", "4g", 0.2315, 0.932, 0], ["O", "4h", 0.2461, 0.8166, 0.5], ["O", "8i", 0.0235, 0.7413, 0.1851]], "relaxed_in": "r²SCAN", "starting_structure": "a calculated one from the Materials Project"}, "values": {"electron_mass_mₑ": 0.76, "electron_masses_by_direction_mₑ": {"along a": 0.51, "along b": 0.62, "along c": 2.6}, "electron_density_of_states_mass_mₑ": 0.9, "effective_density_of_conduction_states_at_300_K_per_cm3": 2.1e+19, "conduction_bottom_at": "Γ", "distance_to_the_next_conduction_band_eV": 0.15, "hole_mass_mₑ": 2.7, "hole_masses_by_direction_mₑ": {"along b": 2.1, "along a": 2.3, "along c": 4.5}, "hole_density_of_states_mass_mₑ": 3.8, "effective_density_of_valence_states_at_300_K_per_cm3": 1.9e+20, "valence_top_at": "Γ", "distance_to_the_next_valence_band_eV": 0.0}, "ground_state": {"method": "r²SCAN", "program": "dft", "energy_above_hull_meV_per_atom": 27, "magnetic_order": "none"}, "notes_on_the_results": {"notes": ["The remaining notes are on the crystal's structure and ground state.", "The crystal's relaxation began in space group Pba2 with 40 atoms in the primitive cell, and ended within 0.03 Å of the higher symmetry of space group Pbam.", "The crystal lies 27 meV per atom above another structure of this formula, a measured one (COD 1532747) in space group Pnma."]}, "run_times": {"this_property": ["r²SCAN single point with band energies, 6 runs (40 atoms, 16 k-points): from 10 s (bands at 9 k-points) to 2.7 min (bands at 320 k-points) on 16 vCPUs (AMD EPYC), summing to 7.4 min.", "r²SCAN single point with band energies (40 atoms, 16 k-points, bands at 2 k-points): 29 s on 4 vCPUs (AMD EPYC).", "BoltzTraP2, band interpolation and Boltzmann transport (40 atoms, 21 bands, 424 irreducible k-points): 18 s on 4 vCPUs (AMD EPYC).", "Together these used 2.0 vCPU-hours."]}}